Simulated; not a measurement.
{"formula": "Bi4V2O11", "space_group": "Cm", "property": "electronic permittivity and Born charges", "method": {"name": "HSE06 perturbation theory, with the ions held, on the structure from r²SCAN", "program": "dft", "known_error": "In our tests of HSE06 on 19 crystals without moments, the electronic permittivity was typically 2% from the measured one, and at worst 35% too low."}, "notes": ["The indices and the reflectance, at normal incidence, hold well below the gap and above the vibrations, and the polarisability is by Clausius and Mossotti's relation. A single permittivity is a mean over directions, and the single index and the reflectance follow from the mean electronic permittivity. The principal indices are listed lowest first, and the birefringence is their spread.", "Tensors have x along a and y in the plane of a and b, and a Born tensor is that of the atom at its site's listed position, with a row for each direction of the field. An element's sites are numbered in the structure's order.", "The structure's stability wasn't tested in HSE06.", "The values leave out spin–orbit coupling.", "The remaining notes are on the crystal's structure and ground state.", "With spin–orbit coupling a gap in r²SCAN is usually too narrow, so it needn't be nearer the real one than the gap without."], "caution": "The crystal's structure or ground state is in some doubt; see the notes after the results.", "values": {"electronic_permittivity": 4.85, "refractive_index": 2.2, "principal_refractive_indices": [2.162, 2.195, 2.249], "birefringence": 0.087, "reflectance_below_the_gap": 0.141, "electronic_polarisability_Å3_per_formula_unit": 34.4, "electronic_permittivity_tensor": [[4.83, 0, 0.19], [0, 4.82, 0], [0.19, 0, 4.89]], "born_charges_e": [{"site": "Bi1", "mean": 4.15, "tensor": [[4.28, 0.46, 0.49], [0.1, 3.8, -0.08], [0.4, -0.54, 4.38]]}, {"site": "Bi2", "mean": 4.77, "tensor": [[4.89, 0.07, 0.53], [0.81, 4.31, -0.5], [0.61, -0.08, 5.12]]}, {"site": "V1", "mean": 4.57, "tensor": [[4.36, 0, -0.2], [0, 5.04, 0], [-0.08, 0, 4.32]]}, {"site": "V2", "mean": 4.56, "tensor": [[4.21, 0, 0.03], [0, 5.11, 0], [-0.15, 0, 4.37]]}, {"site": "O1", "mean": -1.85, "tensor": [[-1.67, 0, 1.17], [0, -1.15, 0], [1.17, 0, -2.73]]}, {"site": "O2", "mean": -2.64, "tensor": [[-2.93, 0, -2.37], [0, -1.12, 0], [-2.36, 0, -3.88]]}, {"site": "O3", "mean": -1.85, "tensor": [[-3.08, 0, 0.91], [0, -1.07, 0], [0.88, 0, -1.38]]}, {"site": "O4", "mean": -2.67, "tensor": [[-3.17, -1.28, -0.14], [-0.61, -2.17, 0.49], [-0.19, 0.57, -2.68]]}, {"site": "O5", "mean": -2.61, "tensor": [[-2.44, 0.72, -0.43], [0.99, -2.32, -0.82], [-0.32, -0.97, -3.07]]}, {"site": "O6", "mean": -2.53, "tensor": [[-2.71, -1.59, -0.08], [-2.19, -3.54, 0.37], [-0.41, 0.09, -1.34]]}, {"site": "O7", "mean": -2.52, "tensor": [[-1.3, 0.4, -0.14], [0.81, -3.49, -2.13], [0.18, -1.53, -2.76]]}]}, "measured": ["Measured on Bi2VO5.5 (alloy): refractive index 2.42 (visible range, exact wavelength not stated; sol-gel film annealed at 650 C, spectroscopic ellipsometry).", "Measured on Bi2VO5.5 (alloy): refractive index 2.4 (film, at 532 nm)."], "structure": {"cell": {"a": 6.054, "b": 14.491, "c": 5.967, "beta": 101.22}, "sites": [["Bi", "4b", 0, 0.1653, 0], ["Bi", "4b", -0.0071, 0.3308, 0.5028], ["V", "2a", 0.4486, 0, 1.0067], ["V", "2a", 0.9811, 0, 0.5337], ["O", "2a", 0.0846, 0, 0.2999], ["O", "2a", 0.2053, 0, 0.7801], ["O", "2a", 0.6775, 0, 0.899], ["O", "4b", 0.2113, 0.2482, 0.8309], ["O", "4b", 0.1438, 0.234, 0.3171], ["O", "4b", 0.3372, 0.3993, 0.5449], ["O", "4b", 0.4376, 0.0995, 0.1566]], "relaxed_in": "r²SCAN", "starting_structure": "a calculated one from the Materials Project"}, "ground_state": {"method": "r²SCAN", "program": "dft", "energy_above_hull_meV_per_atom": 39, "magnetic_order": "none"}, "notes_on_the_results": {"notes": ["The remaining notes are on the crystal's structure and ground state.", "The crystal's relaxation moved far from the starting structure.", "Such an estimate is often off by about 10 meV per atom. The estimate rests on a structure that a learned potential relaxed, and DFT didn't.", "Another structure of this formula, one from the Materials Project in space group P2_1/c, lies 34 meV per atom below the crystal.", "Without spin–orbit coupling, a wide gap in r²SCAN of an oxide of Bi is typically within about 10% of the measured edge of absorption."]}, "run_times": {"this_property": ["HSE06 single point (17 atoms, 20 k-points): 21 s on 16 vCPUs (AMD EPYC).", "HSE06 DFPT permittivity and Born charges with their ground state (17 atoms, 20 k-points, further k-points of its own for the field's response): 92 s on 16 vCPUs (AMD EPYC).", "Together these used 30 vCPU-minutes."]}}